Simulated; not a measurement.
{"formula": "Ba3TiSn2O9", "space_group": "P-3m1", "property": "Seebeck coefficient against doping and temperature", "of": {"carriers": "holes"}, "method": {"name": "Boltzmann equation at a constant relaxation time, on HSE06's bands with spin–orbit coupling", "program": "The DFT code and BoltzTraP2 26.3.1", "known_error": "In our only tests with gaps over 1 eV in r²SCAN, on three oxides and TiCoSb, whose gaps reach 2.2 eV, it fell short of all 14 measured coefficients, typically by a third. Our tests had bands that were fitted to HSE06's levels at fewer k-points."}, "notes": ["Each mass is that of one parabolic band with as many holes and the same conductivity or Seebeck coefficient.", "The values without an axis are for grains of all orientations side by side.", "While one sign of carrier conducts, the coefficient depends on how the relaxation time changes with energy, and not on its length. The second set of values has scattering in proportion to the density of states, which in doped crystals missed measurements by more, nearly always falling short, and sometimes had the wrong sign.", "Doping only moves the Fermi level in the static crystal's bands, which is crude at 10²¹ per cm³. Phonon drag and polarons are left out, and whether the crystal can be so doped or so heated isn't calculated.", "The remaining notes are on the crystal's structure and ground state.", "In a wide-gap oxide of Ti, V, Nb, Ta, Mo or W, the gap in r²SCAN is typically 0 to 15% below the measured edge of absorption, by our tests."], "caution": "Some of these results are doubtful; see the notes after them.", "values": {"net_doping_per_cm3": [1e+18, 1e+19, 1e+20, 1e+21], "seebeck_coefficient_microvolt_per_K": {"300 K": [730, 532, 336, 150], "600 K": [800, 601, 403, 207], "900 K": [841, 643, 445, 248]}, "seebeck_coefficient_with_scattering_by_density_of_states_microvolt_per_K": {"300 K": [672, 474, 282, 125], "600 K": [763, 564, 367, 175], "900 K": [803, 605, 407, 210]}, "seebeck_coefficient_by_axis_microvolt_per_K": {"a": {"300 K": [730, 532, 335, 149], "600 K": [800, 602, 404, 208], "900 K": [844, 646, 447, 251]}, "c": {"300 K": [731, 532, 336, 150], "600 K": [798, 600, 402, 205], "900 K": [836, 637, 439, 242]}}, "conductivity_over_relaxation_time_1e18_per_ohm_m_s": {"300 K": [0.015, 0.15, 1.5, 15], "600 K": [0.013, 0.13, 1.3, 13], "900 K": [0.011, 0.11, 1.1, 11]}, "conductivity_over_relaxation_time_by_axis_1e18_per_ohm_m_s": {"a": {"300 K": [0.015, 0.15, 1.5, 15], "600 K": [0.013, 0.13, 1.3, 13], "900 K": [0.011, 0.11, 1.1, 11]}, "c": {"300 K": [0.015, 0.15, 1.5, 15], "600 K": [0.014, 0.14, 1.4, 13], "900 K": [0.011, 0.11, 1.1, 11]}}, "fermi_level_below_the_valence_band_top_eV": {"300 K": [-0.15, -0.09, -0.03, 0.05], "600 K": [-0.36, -0.24, -0.12, 0.02], "900 K": [-0.59, -0.41, -0.23, -0.04]}, "conductivity_mass_in_electron_masses": {"300 K": [1.9, 1.9, 1.9, 1.9], "600 K": [2.1, 2.1, 2.1, 2.2], "900 K": [2.5, 2.5, 2.5, 2.6]}, "seebeck_mass_in_electron_masses": {"300 K": [6.3, 6.3, 6.3, 6.1], "600 K": [5.4, 5.4, 5.3, 5.1], "900 K": [4.9, 4.9, 4.9, 4.8]}, "highest_power_factor_over_relaxation_time_1e10_W_per_m_K2_s": {"300 K": 33, "600 K": 55, "900 K": 68}, "doping_at_that_power_factor_per_cm3": {"300 K": 9e+20, "600 K": 1e+21, "900 K": 1e+21}, "seebeck_coefficient_at_that_power_factor_microvolt_per_K": {"300 K": 158, "600 K": 207, "900 K": 248}, "gap_of_these_bands_eV": 4.32}, "structure": {"cell": {"a": 5.777, "c": 7.077}, "sites": [["Ba", "1a", 0, 0, 0], ["Ba", "2d", "1/3", "2/3", 0.3347], ["Ti", "1b", 0, 0, 0.5], ["Sn", "2d", "1/3", "2/3", 0.829], ["O", "3e", 0.5, 0, 0], ["O", "6i", 0.1626, 0.8374, 0.6613]], "relaxed_in": "r²SCAN", "starting_structure": "a calculated one from the Alexandria database"}, "ground_state": {"method": "r²SCAN", "program": "dft", "energy_above_hull_meV_per_atom": 0, "magnetic_order": "none"}, "notes_on_the_results": {"notes": ["HSE06's levels were calculated at every k-point. A rough fit to them, from r²SCAN's bands, served only to choose the first of those k-points.", "The bands have a gap of 4.32 eV, against a gap of 3.30 eV in r²SCAN with spin–orbit coupling.", "Within 0.3 eV of their top, the valence bands have maxima at A (one valley, shared by 2 bands), at A (one valley, 0.02 eV lower), at a point near k = (0, 0, 0.28) (2 valleys, 0.24 eV lower), at a point near k = (0.39, 0.21, 0) (2 valleys, 0.26 eV lower) and further off at other points. Here k is in the reciprocal axes of the conventional cell. Valleys with a barrier of under 15 meV between them count as one. Where two bands cross, the interpolation can make the crossing look like a valley.", "The sums count the calculated bands' states within 1.2 eV of the band edges, with BoltzTraP2's limit on the Fermi function's argument (fd._FD_XMAX) set to 60. For the second set, our script finds the mean squared velocity at each energy in bins of 0.005 meV, on up to eight randomly shifted k-meshes.", "BoltzTraP2 interpolated the bands from 173 k-points that symmetry leaves distinct, and misses further points near the edges by about 3 meV. As a check, the sums were repeated with those further points in the interpolation, with other random shifts. That changes the given tables of Seebeck coefficients and conductivities by 1% or less, with a coefficient's size taken as at least 86 μV/K and at most 500.", "The highest power factor is sought among the dopings of 10¹⁷ to 10²¹ per cm³ that give the coefficient the carriers' own sign, and leave the Fermi level within 0.5 eV of the gap. At 600 and 900 K it is still rising at one of those limits."]}, "run_times": {"this_property": ["r²SCAN+SOC single point with band energies, 7 runs (15 atoms, 4×4×4 k-mesh): from 7 s (bands at 6 k-points) to 56 s (bands at 75 k-points) on 16 vCPUs, summing to 3.5 min.", "Gaussian-process model of a hybrid's correction to the bands, 4 runs: 1 to 2 s each on 4 vCPUs (AMD EPYC), summing to 7 s.", "HSE06+SOC single point with band energies, 3 runs (15 atoms, 18 k-points, light settings): from 87 s (bands at 12 k-points) to 3.8 min (bands at 18 k-points) on 16 vCPUs, summing to 7.9 min.", "HSE06+SOC single point with band energies, 3 runs (15 atoms, 18 k-points, light settings): from 69 s (bands at 2 k-points) to 11 min (bands at 111 k-points) on 16 vCPUs (Intel Xeon), summing to 22 min.", "BoltzTraP2, band interpolation and Boltzmann transport, 2 runs (15 atoms, 16 bands): 48 s (213 irreducible k-points) and 58 s (173 irreducible k-points) on 4 vCPUs (Intel Xeon).", "BoltzTraP2, band interpolation and search for valleys (15 atoms, 16 bands, 173 irreducible k-points): 5 s on 4 vCPUs (Intel Xeon).", "Together these used 9.0 vCPU-hours."]}}